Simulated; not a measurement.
{"formula": "DyCo(CN)6", "space_group": "P6_3/mmc", "property": "orbital make-up of the electronic states", "method": {"name": "r²SCAN, with Löwdin's projections of the states", "program": "our DFT code", "known_error": "In our tests on 61 crystals, our DFT code and VASP agreed within 0.05 eV on a centre and 1 point on a share nine times in ten, but another choice of orbitals often changes a share by 10 to 60% of itself, and typically moves a centre by 0.1 eV, or by 0.3 for an early metal's d and 0.7 for a metal's p."}, "notes": ["Our DFT code projects the states on free atoms' orbitals, made orthogonal by Löwdin's method, and our own script averages over energy, so counts and shares are approximate.", "A shell's centre is the mean energy of the middle 80% of its filled states, over all its element's atoms, and its marks are the means around their 10% and 90% points. Its count includes its share of the bonds, so a formally empty shell has one too.", "What a shell has below the lowest energy that is counted, as in the 2s bands of N, O and F, is left out, so its count can be short.", "Energies are from the valence-band top, and states are counted down to −12 eV. A shell may have gaps between its marks, so its centre is a mean and needn't be a level. Weight in a distant band can pull a mark far out, and the centre too.", "The shares of the highest filled and the lowest empty state are means over any states that are degenerate with them. Those within 0.3 eV can differ, since a flatter band nearby can outweigh that state.", "The rest of the states lies in shells that aren't named, such as most elements' outer s, or in no orbital, as between the atoms. Most metals' empty p shells aren't projected on, so their neighbours' counts and shares take in part of that weight.", "The d shell of Dy is wide enough to take in part of the neighbours' states, so its weight in the filled states can be too high.", "The remaining notes are on the crystal's structure and ground state.", "Dy is calculated as trivalent, with its 4f electrons held in the core, so their moment and levels are left out. Its PAW file is pslibrary's, regenerated with an added f projector that was set by agreement with VASP.", "The gap in r²SCAN is usually too narrow, but the 4f levels that are left out, above all Pr's and Tb's, can really lie inside a wide gap, and make the real one narrower still.", "r²SCAN puts the magnetic metals Cr, Fe and Co too low in energy beside many of their compounds, so this crystal's energy above the hull may be too high."], "values": {"filled_shells": {"Dy 5d": {"electrons_per_atom": 1.2, "centre_eV": -3.39, "lower_mark_eV": -5.3, "upper_mark_eV": -1.5}, "Co 3d": {"electrons_per_atom": 7.6, "centre_eV": -1.65, "lower_mark_eV": -4.8, "upper_mark_eV": -0.1}, "C 2p": {"electrons_per_atom": 2.4, "centre_eV": -2.74, "lower_mark_eV": -5.9, "upper_mark_eV": -1.1}, "N 2p": {"electrons_per_atom": 3.6, "centre_eV": -2.28, "lower_mark_eV": -4.8, "upper_mark_eV": -0.7}}, "shares_within_0.3_eV_of_the_valence_band_top_percent": {"Co 3d": 67, "N 2p": 29, "C 2p": 3, "the rest": 1}, "shares_within_0.3_eV_of_the_conduction_band_bottom_percent": {"Co 3d": 39, "C 2p": 17, "Dy 5d": 8, "N 2p": 3, "the rest": 33}, "shares_of_the_highest_filled_state_percent": {"Co 3d": 65, "N 2p": 30, "C 2p": 5}, "shares_of_the_lowest_empty_state_percent": {"C 2p": 40, "Dy 5d": 39, "N 2p": 10, "Co 3d": 9, "the rest": 2}}, "structure": {"cell": {"a": 7.413, "c": 12.983}, "sites": [["Dy", "2c", "1/3", "2/3", 0.25], ["Co", "2a", 0, 0, 0], ["C", "12k", 0.1183, 0.2366, 0.0834], ["N", "12k", 0.191, 0.382, 0.1362]], "relaxed_in": "r²SCAN", "starting_structure": "a measured one from the Crystallography Open Database"}, "ground_state": {"method": "r²SCAN", "program": "our DFT code", "energy_above_hull_meV_per_atom": 237, "magnetic_order_without_4f_moments": "none"}, "run_times": {"this_property": ["Our DFT code, r²SCAN single point with density of states (28 atoms, 48 k-points, 405-point k-mesh for the density of states): 26 s on 16 vCPUs (AMD EPYC)."]}}